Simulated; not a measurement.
{"formula": "NaH2AsO4·H2O", "space_group": "P2_1/m", "property": "phonon spectrum", "method": {"name": "harmonic phonons by finite displacements in r²SCAN+rVV10", "program": "The DFT code for the forces and phonopy 4.13 for the interpolation, with our own scripts for the force constants and sums", "known_error": "In our tests of r²SCAN on insulators without moments, the highest optical frequency at Γ, without any longitudinal shift, was typically 1.3% from the measured one (91 crystals) and the entropy at 298 K 1.2% (62), with nine in ten within about 6 and 4%, but one soft polar mode was 30% too low."}, "notes": ["The force constants are from frozen waves at 8 distinct wavevectors, on a superlattice that is at least 10 Å across.", "The LO–TO splitting is from Born charges and ε∞ found by perturbation theory with r²SCAN.", "The optical frequencies at Γ are without the shift of the longitudinal modes.", "The sums over the modes are given whether or not the crystal survives to each temperature, and leave out anharmonicity and thermal expansion.", "An instability between the calculated wavevectors could be missed, as could a weak one to a uniform strain.", "The Debye temperature is that of a Debye spectrum with the same mean frequency, and can lie far from the usual one, which rests on the sound waves.", "The dispersion's lines are in the reciprocal axes of the conventional cell, and run from Γ up to the wave that doubles the primitive cell. A point with * is interpolated, which is least sure for the lowest branches, and can make a real mode imaginary. At ζ = 0 the longitudinal modes have their shift for that direction.", "Wavevectors q are in the reciprocal axes of the conventional cell.", "The remaining notes are on the crystal's structure and ground state.", "The gap in r²SCAN+rVV10 is typically 20 to 30% too narrow, by our tests."], "caution": "Some of these results are doubtful; see the notes after them.", "structure": {"cell": {"a": 5.353, "b": 7.06, "c": 5.844, "beta": 92.54}, "sites": [["Na", "2a", 0, 0, 0], ["H", "2e", 0.3256, 0.25, 0.7946], ["H", "2e", 0.4542, 0.25, 0.0387], ["H", "4f", 0.2526, 0.059, 0.415], ["As", "2e", 0.6882, 0.25, 0.4775], ["O", "2e", 0.2905, 0.25, 0.9581], ["O", "2e", 0.3746, 0.25, 0.5013], ["O", "2e", 0.7728, 0.25, 0.2097], ["O", "4f", 0.1926, 0.5682, 0.3542]], "relaxed_in": "r²SCAN+rVV10", "starting_structure": "a measured one, of the deuterated compound, from the Crystallography Open Database"}, "values": {"has_imaginary_modes": false, "highest_frequency_cm-1": 3559, "optical_frequencies_at_gamma_cm-1": [73, 93, 99, 101, 116, 122, 124, 137, 141, 158, 175, 177, 187, 200, 202, 224, 236, 242, 250, 271, 295, 297, 307, 323, 336, 338, 359, 373, 398, 423, 442, 635, 653, 658, 685, 743, 749, 757, 767, 769, 782, 809, 814, 871, 892, 897, 901, 907, 928, 1261, 1276, 1328, 1340, 1679, 1681, 2724, 2748, 2835, 2970, 3395, 3398, 3524, 3529], "highest_longitudinal_frequency_at_gamma_cm-1": 3559, "frequencies_at_zone_boundary_cm-1": {"q = (0, 0, 1/2)": [42, 56, 69, 95, 98, 113, 113, 113, 118, 122, 122, 132, 171, 174, 175, 196, 200, 213, 231, 232, 234, 237, 242, 282, 301, 310, 320, 324, 353, 360, 397, 412, 420, 448, 635, 660, 682, 690, 744, 752, 760, 769, 771, 783, 808, 808, 870, 887, 897, 911, 925, 933, 1261, 1275, 1331, 1342, 1681, 1684, 2725, 2747, 2834, 2953, 3413, 3415, 3531, 3548], "q = (0, 1/2, 0)": [50, 50, 63, 63, 103, 103, 116, 116, 132, 132, 136, 136, 172, 172, 194, 194, 209, 209, 230, 230, 251, 251, 281, 281, 303, 303, 331, 331, 362, 362, 394, 394, 438, 438, 655, 655, 672, 672, 746, 746, 764, 764, 788, 788, 812, 812, 891, 891, 900, 900, 911, 911, 1294, 1294, 1310, 1310, 1680, 1680, 2792, 2792, 2945, 2945, 3396, 3396, 3527, 3527], "q = (1/2, 0, 0)": [57, 60, 60, 90, 90, 96, 101, 108, 121, 127, 138, 151, 153, 161, 163, 190, 193, 207, 235, 236, 242, 252, 258, 286, 297, 343, 348, 350, 355, 356, 376, 384, 427, 432, 636, 654, 654, 685, 745, 751, 762, 769, 782, 783, 783, 830, 874, 896, 900, 904, 932, 952, 1259, 1278, 1322, 1350, 1681, 1686, 2729, 2741, 2844, 2963, 3398, 3400, 3527, 3541], "q = (1/2, 0, 1/2)": [59, 67, 80, 81, 83, 92, 105, 108, 131, 143, 145, 148, 157, 158, 166, 181, 190, 197, 217, 234, 242, 244, 246, 286, 287, 321, 349, 350, 358, 370, 384, 392, 425, 436, 635, 658, 660, 691, 750, 755, 763, 771, 778, 783, 784, 828, 867, 901, 903, 904, 920, 945, 1259, 1277, 1323, 1350, 1683, 1688, 2729, 2742, 2843, 2947, 3407, 3408, 3532, 3539], "q = (1/2, 1/2, 1/2)": [60, 60, 90, 90, 105, 105, 110, 110, 127, 127, 136, 136, 168, 168, 197, 197, 212, 212, 216, 216, 246, 246, 267, 267, 301, 301, 350, 350, 373, 373, 401, 401, 406, 406, 659, 659, 671, 671, 753, 753, 760, 760, 773, 773, 812, 812, 886, 886, 908, 908, 925, 925, 1288, 1288, 1316, 1316, 1685, 1685, 2782, 2782, 2874, 2874, 3407, 3407, 3535, 3535], "q = (1/2, 1/2, 0)": [62, 62, 78, 78, 109, 109, 116, 116, 129, 129, 138, 138, 175, 175, 188, 188, 199, 199, 227, 227, 250, 250, 281, 281, 303, 303, 356, 356, 362, 362, 390, 390, 414, 414, 652, 652, 670, 670, 750, 750, 760, 760, 771, 771, 813, 813, 891, 891, 905, 905, 930, 930, 1288, 1288, 1316, 1316, 1683, 1683, 2785, 2785, 2889, 2889, 3398, 3398, 3532, 3532], "q = (0, 1/2, 1/2)": [76, 76, 92, 92, 100, 100, 116, 116, 133, 133, 148, 148, 167, 167, 189, 189, 197, 197, 221, 221, 245, 245, 268, 268, 301, 301, 334, 334, 366, 366, 397, 397, 437, 437, 664, 664, 670, 670, 747, 747, 766, 766, 782, 782, 805, 805, 886, 886, 906, 906, 918, 918, 1293, 1293, 1312, 1312, 1682, 1682, 2784, 2784, 2888, 2888, 3412, 3412, 3536, 3536]}, "dispersion_cm-1": {"(ζ, 0, 0)": {"ζ = 0": [0, 0, 0, 73, 93, 99, 109, 116, 123, 124, 141, 142, 158, 177, 178, 187, 200, 202, 227, 242, 243, 250, 271, 297, 302, 307, 336, 338, 350, 359, 378, 398, 425, 442, 635, 653, 658, 685, 743, 749, 763, 767, 769, 782, 814, 837, 871, 892, 897, 901, 928, 949, 1261, 1276, 1334, 1340, 1679, 1685, 2724, 2748, 2835, 2993, 3398, 3400, 3524, 3541], "ζ = 1/4*": [36, 43, 54, 68, 95, 105, 108, 109, 122, 123, 133, 144, 159, 168, 174, 193, 198, 208, 217, 242, 245, 249, 267, 290, 296, 331, 341, 342, 353, 357, 377, 391, 426, 437, 635, 653, 657, 685, 744, 750, 762, 768, 772, 783, 801, 833, 873, 896, 898, 901, 930, 951, 1260, 1277, 1327, 1346, 1680, 1685, 2727, 2745, 2839, 2978, 3398, 3400, 3526, 3541], "ζ = 1/2": [57, 60, 60, 90, 90, 96, 101, 108, 121, 127, 138, 151, 153, 161, 163, 190, 193, 207, 235, 236, 242, 252, 258, 286, 297, 343, 348, 350, 355, 356, 376, 384, 427, 432, 636, 654, 654, 685, 745, 751, 762, 769, 782, 783, 783, 830, 874, 896, 900, 904, 932, 952, 1259, 1278, 1322, 1350, 1681, 1686, 2729, 2741, 2844, 2963, 3398, 3400, 3527, 3541]}, "(0, ζ, 0)": {"ζ = 0": [0, 0, 0, 75, 93, 99, 101, 119, 123, 125, 137, 141, 158, 175, 177, 192, 200, 202, 224, 236, 244, 266, 271, 295, 297, 307, 323, 338, 350, 373, 398, 423, 425, 442, 653, 655, 658, 685, 749, 750, 757, 767, 782, 796, 809, 814, 881, 892, 897, 901, 907, 928, 1263, 1276, 1328, 1340, 1679, 1681, 2748, 2835, 2916, 2970, 3395, 3398, 3524, 3529], "ζ = 1/4*": [25, 32, 58, 71, 94, 98, 107, 124, 126, 134, 143, 150, 150, 164, 187, 194, 202, 204, 225, 236, 240, 265, 277, 289, 301, 305, 325, 331, 356, 371, 392, 412, 431, 442, 653, 656, 660, 682, 747, 747, 759, 771, 777, 801, 804, 815, 884, 897, 897, 901, 905, 923, 1272, 1286, 1318, 1331, 1680, 1681, 2761, 2822, 2926, 2963, 3395, 3398, 3525, 3528], "ζ = 1/2": [50, 50, 63, 63, 103, 103, 116, 116, 132, 132, 136, 136, 172, 172, 194, 194, 209, 209, 230, 230, 251, 251, 281, 281, 303, 303, 331, 331, 362, 362, 394, 394, 438, 438, 655, 655, 672, 672, 746, 746, 764, 764, 788, 788, 812, 812, 891, 891, 900, 900, 911, 911, 1294, 1294, 1310, 1310, 1680, 1680, 2792, 2792, 2945, 2945, 3396, 3396, 3527, 3527]}, "(0, 0, ζ)": {"ζ = 0": [0, 0, 0, 73, 93, 99, 105, 116, 123, 124, 138, 141, 158, 177, 182, 187, 200, 202, 224, 242, 250, 252, 271, 295, 297, 307, 323, 336, 338, 359, 395, 398, 423, 442, 635, 653, 681, 685, 743, 749, 761, 767, 769, 782, 809, 814, 871, 892, 901, 903, 928, 939, 1261, 1276, 1335, 1340, 1679, 1683, 2724, 2748, 2835, 2977, 3398, 3420, 3524, 3551], "ζ = 1/4*": [28, 37, 69, 73, 99, 100, 109, 111, 117, 119, 136, 137, 165, 176, 180, 194, 197, 212, 219, 241, 242, 246, 259, 286, 298, 308, 321, 331, 351, 356, 396, 405, 422, 446, 635, 657, 681, 688, 744, 751, 760, 768, 770, 783, 809, 811, 870, 890, 899, 907, 925, 937, 1261, 1275, 1333, 1341, 1680, 1684, 2725, 2747, 2834, 2965, 3404, 3419, 3528, 3549], "ζ = 1/2": [42, 56, 69, 95, 98, 113, 113, 113, 118, 122, 122, 132, 171, 174, 175, 196, 200, 213, 231, 232, 234, 237, 242, 282, 301, 310, 320, 324, 353, 360, 397, 412, 420, 448, 635, 660, 682, 690, 744, 752, 760, 769, 771, 783, 808, 808, 870, 887, 897, 911, 925, 933, 1261, 1275, 1331, 1342, 1681, 1684, 2725, 2747, 2834, 2953, 3413, 3415, 3531, 3548]}}, "density_of_states": {"bin_width_cm-1": 200, "percent_of_modes": [25, 22, 4, 16, 12, 0, 6, 0, 3, 0, 0, 0, 0, 3, 3, 0, 1, 5]}, "mean_frequency_cm-1": 842, "mean_frequency_by_element_cm-1": {"Na": 184, "H": 1645, "As": 310, "O": 437}, "debye_temperature_of_the_mean_frequency_K": 1615, "widest_gap_cm-1": 1036, "branch_groups": [{"branches": 34, "range_cm-1": [0, 448], "kinetic_energy_percent": {"O": 65, "Na": 18, "As": 14}}, {"branches": 4, "range_cm-1": [635, 691], "kinetic_energy_percent": {"H": 94}}, {"branches": 8, "range_cm-1": [743, 837], "kinetic_energy_percent": {"O": 62, "H": 28, "As": 10}}, {"branches": 6, "range_cm-1": [867, 966], "kinetic_energy_percent": {"H": 61, "O": 32}}, {"branches": 2, "range_cm-1": [1259, 1299], "kinetic_energy_percent": {"H": 94}}, {"branches": 2, "range_cm-1": [1306, 1350], "kinetic_energy_percent": {"H": 95}}, {"branches": 2, "range_cm-1": [1679, 1688], "kinetic_energy_percent": {"H": 94}}, {"branches": 4, "range_cm-1": [2724, 2999], "kinetic_energy_percent": {"H": 93}}, {"branches": 2, "range_cm-1": [3395, 3429], "kinetic_energy_percent": {"H": 95}}, {"branches": 2, "range_cm-1": [3524, 3559], "kinetic_energy_percent": {"H": 94}}], "zero_point_energy_meV_per_atom": 156.5, "vibrational_free_energy_meV_per_atom": {"50 K": 156, "100 K": 155, "200 K": 147, "298 K": 133, "600 K": 66, "1000 K": -69}, "vibrational_entropy_J_per_K_mol_atoms": {"50 K": 1.4, "100 K": 4.5, "200 K": 10.6, "298 K": 15.6, "600 K": 27.0, "1000 K": 37.2}, "isochoric_heat_capacity_J_per_K_mol_atoms": {"50 K": 2.8, "100 K": 6.5, "200 K": 11.0, "298 K": 13.9, "600 K": 18.6, "1000 K": 21.1}, "isochoric_specific_heat_at_298_K_J_per_g_K": 0.842, "mean_on_site_force_constant_N_per_m": {"Na": 55, "H": 230, "As": 818, "O": 376}, "rms_displacement_along_one_axis_at_298_K_Å": {"Na": 0.141, "H": 0.174, "As": 0.105, "O": 0.135}, "rms_displacement_along_one_axis_at_0_K_Å": {"Na": 0.07, "H": 0.133, "As": 0.042, "O": 0.069}, "rms_displacement_by_axis_at_298_K_Å": {"Na": {"a": 0.15, "b": 0.142, "c": 0.13}, "H": {"a": 0.177, "b": 0.178, "c": 0.168}, "As": {"a": 0.114, "b": 0.103, "c": 0.1}, "O": {"a": 0.142, "b": 0.134, "c": 0.128}}}, "ground_state": {"method": "r²SCAN+rVV10", "program": "dft", "energy_above_hull_meV_per_atom": 0, "magnetic_order": "none"}, "notes_on_the_results": {"notes": ["The zone's boundary is listed only where a wave doubles the cell. The softest mode there has 51% of its kinetic energy on As and 47% on O, and moves the atoms mostly along b.", "The displacements are rough, since they rest on long waves that slide layers, chains or molecules past one another.", "The remaining notes are on the crystal's structure and ground state.", "Its volume ends 6% smaller than in the measured structure from which it began. The calculation leaves out thermal and zero-point expansion."]}, "run_times": {"this_property": ["r²SCAN+rVV10 single point (22 atoms, 64 k-points): 18 s on 4 vCPUs (AMD EPYC).", "r²SCAN+rVV10 single point, 173 runs: from 6 s (22 atoms, 64 k-points) to 23 s (44 atoms, 32 k-points) on 16 vCPUs, summing to 32 min.", "r²SCAN DFPT permittivity and Born charges with their ground state (22 atoms, 48 k-points, further k-points of its own for the field's response): 9 s on 16 vCPUs (AMD EPYC).", "phonopy, phonon spectrum and thermal properties from given force constants (22 atoms): 7 s on 4 vCPUs (AMD EPYC).", "phonopy, phonon density of states from given force constants (22 atoms): 3 s on 4 vCPUs (AMD EPYC).", "phonopy, phonon dispersion from given force constants (22 atoms): 2 s on 4 vCPUs (AMD EPYC).", "Together these used 8.6 vCPU-hours."]}}